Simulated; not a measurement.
{"formula": "FeCoGa2", "space_group": "P4/mmm", "property": "electric field gradients and quadrupole couplings", "method": {"name": "r²SCAN", "program": "dft", "known_error": "In our tests on 74 crystals, none a known magnet or with a U, 83 quadrupole couplings lay typically 10% from the measured ones, but small ones can be far off, and in four salts with nearly degenerate d orbitals Fe's Mössbauer splittings were mostly 1.6 to 3 times too large."}, "notes": ["The gradients are for atoms at rest. Vzz is the tensor's principal value of largest size. A coupling is the size of eQVzz/h, for the isotope's tabulated quadrupole moment Q (Stone, IAEA, INDC(NDS)-0833, 2021).", "The gradients are those of the magnetic state, whose order, uneven filling of the orbitals or slight distortion can give a site a gradient or an asymmetry that the structure's symmetry forbids. Where it makes a site's atoms differ, the largest is given. An NQR line leaves out the hyperfine field of that order, which would split it.", "The remaining notes are on the crystal's structure and ground state.", "r²SCAN puts the magnetic metals Cr, Fe and Co too low in energy beside many of their compounds, so one that has been made can seem unstable, most of all where that element is among its competing phases.", "r²SCAN can give a metal moments that are too large, or that the real one lacks, and can choose the wrong order."], "caution": "Some of these results are doubtful; see the notes after them.", "structure": {"cell": {"a": 2.786, "c": 6.301}, "sites": [["Fe", "1a", 0, 0, 0], ["Co", "1b", 0, 0, 0.5], ["Ga", "2h", 0.5, 0.5, 0.2623]], "relaxed_in": "r²SCAN", "starting_structure": "a calculated one from the Alexandria database"}, "values": {"sites": {"Fe": {"Vzz_1e21_V_per_m2": -1.07, "asymmetry": 0.0}, "Co": {"Vzz_1e21_V_per_m2": 3.81, "asymmetry": 0.0, "isotope": "59Co", "quadrupole_coupling_size_MHz": 38.7, "highest_NQR_line_MHz": 8.3}, "Ga": {"Vzz_1e21_V_per_m2": -2.71, "asymmetry": 0.0, "Vzz_axis": "along c", "isotope": "69Ga", "quadrupole_coupling_size_MHz": 11.2, "highest_NQR_line_MHz": 5.6}}}, "ground_state": {"method": "r²SCAN", "program": "dft", "energy_above_hull_meV_per_atom": 93, "magnetic_order": "antiferromagnetic", "kind_of_order_is_decided_in_this_method": false}, "notes_on_the_results": {"notes": ["By Löwdin's projections, Ga's p orbital along the axis of Vzz holds 0.89 electrons, and the two across it 0.80 each on average. These counts move charge from anions to cations, so they compare only between sites with like neighbours, and to about 0.03 electron. In our tests an imbalance of under 0.2 electron followed the gradient poorly.", "At Fe and Co, a coarser mesh of k-points may change the gradient by up to a quarter, or by 0.04 × 10²¹ V/m² where it is small.", "The remaining notes are on the crystal's structure and ground state.", "Learned potentials relaxed some other structures of this formula and put them higher, and DFT didn't calculate them, so one may still be lower.", "The magnetic order is undecided, since the lowest states are too close to rank with confidence.", "Against the structure on which the magnetic orders were first compared, the lowest one's relaxation strains the crystal by up to 3.3% and shifts atoms by up to 0.05 Å."]}, "run_times": {"this_property": ["r²SCAN single point with electric field gradients, 2 runs (8 atoms, spin-polarised): 36 s (1,792 k-points) and 63 s (4,046 k-points) on 16 vCPUs (AMD EPYC).", "r²SCAN single point (8 atoms, 2,016 k-points, spin-polarised): 46 s on 16 vCPUs (AMD EPYC).", "Together these used 39 vCPU-minutes."]}}